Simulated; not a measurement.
{"title": "NH₃(g) + Cl* → NH₂* + HCl(g), at a surface In atom on InN(10-10)", "sort": "exchange with a surface group", "process": "epitaxy on InN from the vapour, or its doping, pretreatment or contamination", "equation": "NH₃(g) + Cl* → NH₂* + HCl(g)", "surface": "InN(10-10): the unreconstructed m-plane. It is clean but for the reacting site. The site is two bonded surface atoms (In and N), of which the first bears Cl and the second H. The step takes place at the first of those two atoms. In the equation, * marks a group on the surface.", "molecules": ["ammonia"], "series": [{"series": "exchange with a surface group, as the crystal changes (reaction: NH₃(g) + Cl* → NH₂* + HCl(g); face: (10-10); cover of the other sites: none; other atom's group: H)", "what_changes": "the crystal", "here": "InN, at a surface In atom"}, {"series": "exchange with a surface group, as the reaction changes (crystal: InN; face: (10-10); cover of the other sites: none; other atom's group: H; at a surface In atom)", "what_changes": "the reaction", "here": "NH₃(g) + Cl* → NH₂* + HCl(g)"}, {"series": "exchange with a surface group, as the face changes (reaction: NH₃(g) + Cl* → NH₂* + HCl(g); crystal: InN; cover of the other sites: none; other atom's group: H; at a surface In atom)", "what_changes": "the face", "here": "(10-10)"}], "method": {"slab": "The slab has 6 atomic layers, and was built at the bulk's r²SCAN+rVV10 lattice constants. Its lowest two layers are held, as is the underside's ending of H. The top's reconstruction and cover were chosen, and weren't tested against others. For this record DFT relaxed all but the 48 held atoms of the slab's 114 (In₄₈N₄₈H₁₇Cl), in a periodic cell of 14.15 by 11.41 Å at 90° (1.61 nm²) that is 27.5 Å high.", "dft": "Plane-wave PAW DFT in our DFT code, with a cutoff of 510 eV (around which the plane waves fade out), a 2×2 mesh of k-points shifted from Γ by 0.5 and 0.5 of a step, Gaussian smearing of 0.02 eV and a dipole correction. Each gas is one molecule in a box, at the same cutoff. Structures were converged on r²SCAN+rVV10's own forces, to 0.03 eV/Å unless a doubt says otherwise, by our optimiser, in which a learned potential only chooses the next point. Each energy is then a single point with a search for lower electronic states, magnetic ones included. The values in HSE06-D3(BJ), rev-vdW-DF2 and RPBE are such single points on r²SCAN+rVV10's structures, and not those methods' own minima or saddles. RPBE has no dispersion term, so can put a state that dispersion binds, as it does a large adsorbed molecule, far too high.", "search": "Paths were searched with the potential PET-MAD (PET-MAD-S 1.6, learned from r²SCAN without spin), with D3(BJ) added. From 1 choice of reacting atoms it relaxed 112 poses with the bonds half made, tried to climb from 20 of them to saddles, and drove the bonds from 10 other starts, and found 7 paths, repeats included. 2 of the lowest paths were then tried in DFT. The record gives one that runs downhill from the gas if there is one, and otherwise the lowest, preferring those without side reactions. Each saddle has a negative curvature in DFT, and was followed down on both sides. A lower path, or another reaction altogether, may exist. Any barrier between the gas and the path's start wasn't searched for in DFT.", "zero_point_terms": "They are harmonic, from the vibrations of 10 atoms at and around the reacting bonds, with all the others held. Each is for r²SCAN+rVV10's own states, and needn't suit a method whose value is between others.", "warnings": "The optimiser's points go through the program's interface for dynamics, which can warn of a trajectory's energy whenever the search jumps to an unrelated structure. A real change of electronic state at a given structure shows against its single point, and is then listed as a doubt."}, "known_errors": ["This sort of step hasn't been checked against measurements. Where 17 of our saddles' energies from the gas were set against experiments, mostly for small molecules on silicon and metals, r²SCAN+rVV10 was off by 0.38 eV on average (70% of their mean size), and too low in 16. On the same structures the error was 0.30 eV (55%) in rev-vdW-DF2, 0.28 eV (51%) in RPBE.", "In 94 random steps of this kind, a second search with two to four times the tries found a path more than 0.1 eV lower, or one with no barrier, in 6, where barriers averaged 1.0 eV. Six slower ones hadn't ended, and neither search can find a mechanism that wasn't among its routes.", "On our structures, mostly of non-metals, VASP's single points repeated 133 of r²SCAN+rVV10's barriers to 0.008 eV on average (1% of their mean size), and 159 reaction energies to 0.012 eV (1%). A finer k-mesh moved such values by under 0.01 eV on average (under 1%), and by 0.17 eV at most.", "Energies are electronic ones, extrapolated to no smearing, with no zero-point, thermal or entropy terms and no spin–orbit coupling. They hold for this slab and coverage, and the slab's size wasn't varied for this case."], "doubts": ["Some of these results are doubtful; see the notes after them."], "reacting_bonds": {"site_and_mechanism": "the molecule's H atom bonds to the surface group's Cl atom, and the rest of the molecule stays on the surface", "bonds_to_form": ["H116–Cl114"], "bonds_to_break": ["N115–H116"], "pairs_that_the_search_drew_together": ["N115–In2"], "bonds_free_to_break_or_stay": ["In2–Cl114"]}, "outcome": "One saddle was found on the path. After that the atoms had to be dragged into the product's bonding, and fell out of it when they were let go, so the path's end is no minimum. The path's end lies 1.55 eV above the saddle, so the whole step needs more than its barrier. The path's largest rise is from the adsorbed complex to the products apart.", "values": [{"quantity": "barrier, for a part of the step", "definition": "The energy of the saddle less that of the adsorbed complex. The path itself starts 0.58 eV above the latter, and no barrier between those two was calculated.", "eV": {"r²SCAN+rVV10": 1.31, "HSE06-D3(BJ)": 1.36, "rev-vdW-DF2": 1.2, "RPBE": 1.08}, "agreement": "The slab's 3 methods with dispersion span 0.16 eV, or 12% of r²SCAN+rVV10's value.", "zero_point_term_to_add_eV": {"r²SCAN+rVV10": -0.06}}, {"quantity": "saddle's energy from the gas, for a part of the step", "definition": "The energy of the saddle less that of the reactants apart. It's negative where the saddle lies below the gas's level.", "eV": {"r²SCAN+rVV10": -0.41, "HSE06-D3(BJ)": -0.35, "rev-vdW-DF2": -0.37, "RPBE": -0.01}, "agreement": "The slab's 3 methods with dispersion agree on the sign, and span 0.06 eV, or 15% of r²SCAN+rVV10's value.", "zero_point_term_to_add_eV": {"r²SCAN+rVV10": 0.06}}, {"quantity": "largest rise", "definition": "Each method's own largest rise from one state to a later one, between the reactants and the products, among the states that it calculated. In r²SCAN+rVV10 it's from the adsorbed complex to the products apart.", "eV": {"r²SCAN+rVV10": 2.7, "HSE06-D3(BJ)": 2.86, "rev-vdW-DF2": 2.45, "RPBE": 2.08}, "agreement": "The slab's 3 methods with dispersion span 0.41 eV, or 15% of r²SCAN+rVV10's value.", "zero_point_term_to_add_eV": {"r²SCAN+rVV10": -0.19}}, {"quantity": "adsorption energy", "definition": "The energy of the adsorbed complex less that of the reactants apart. It's negative where the gas binds, before it reacts. Only places near the reacting sites were searched.", "eV": {"r²SCAN+rVV10": -1.72, "HSE06-D3(BJ)": -1.71, "rev-vdW-DF2": -1.57, "RPBE": -1.09}, "agreement": "The slab's 3 methods with dispersion agree on the sign, and span 0.15 eV, or 9% of r²SCAN+rVV10's value. RPBE, without dispersion, has the same sign as r²SCAN+rVV10.", "zero_point_term_to_add_eV": {"r²SCAN+rVV10": 0.12}}, {"quantity": "reaction energy", "definition": "The energy of the products apart less that of the reactants apart. It's negative where the step releases energy. The surface after was relaxed from this path's end, and may not be in its lowest form.", "eV": {"r²SCAN+rVV10": 0.98, "HSE06-D3(BJ)": 1.15, "rev-vdW-DF2": 0.88, "RPBE": 0.99}, "agreement": "The slab's 3 methods with dispersion agree on the sign, and span 0.27 eV, or 28% of r²SCAN+rVV10's value. RPBE, without dispersion, has the same sign as r²SCAN+rVV10.", "zero_point_term_to_add_eV": {"r²SCAN+rVV10": -0.07}}], "notes": ["Where two minima follow each other on the path, the saddle between them wasn't located. They can differ in conformation or in bonding.", "No rate is given, since the barrier or the vibrations that were calculated don't support one."], "states": {"about": "All of these are r²SCAN+rVV10's, unless a key names another method. An atom's number is its place in the cell, and a bonded neighbour is any atom within about 1.3 times the sum of the covalent radii, which at a saddle can be a mere contact. Energies count from the surface before the step, with any arriving gas far away. An imaginary wavenumber is from DFT's curvature along a direction that the optimiser's model gave, so its size is a lower limit. Stiff vibrations are the harmonic ones above 1300 cm⁻¹, of the atoms around the reacting bonds alone. A slab's gap and edges are those of the whole thin slab at its k-points, surface states and underside included, so they aren't the material's own. Those points omit Γ, so they can overstate even the slab's gap, and serve only to compare states. Where a molecule has no bound empty level, its LUMO is a state of its box. The dipole is the whole cell's, and is positive where its positive end is on top.", "in_order": [{"state": "the surface before the step", "is": "a minimum", "lengths_Å": {"In2–Cl114": 2.37}, "stiff_vibrations_per_cm": [3430], "bonded_neighbours_Å": {"In2": "N23 2.14, N22 2.14, N6 2.17, Cl114 2.37", "Cl114": "In2 2.37"}, "bader_charges_e": {"In2": 1.61, "Cl114": -0.65}, "gap_eV": {"r²SCAN+rVV10": 1.18, "HSE06-D3(BJ)": 1.81}, "band_edges_from_the_vacuum_eV": {"r²SCAN+rVV10": {"highest_filled": -5.78, "lowest_empty": -4.61}, "HSE06-D3(BJ)": {"highest_filled": -6.14, "lowest_empty": -4.33}}, "dipole_e_Å": 0.16}, {"state": "the arriving gas", "is": "a molecule of NH₃", "lengths_Å": {"N115–H116": 1.01}, "stiff_vibrations_per_cm": [1670, 1671, 3473, 3592, 3595], "bonded_neighbours_Å": {"N115": "H116 1.01, H117 1.01, H118 1.01", "H116": "N115 1.01"}, "bader_charges_e": {"N115": -1.05, "H116": 0.35}, "homo_lumo_gap_eV": {"r²SCAN+rVV10": 6.23, "HSE06-D3(BJ)": 6.76}}, {"state": "the adsorbed complex", "is": "a minimum off the path, the lowest that was found with the gas whole, which may lie at another site", "energy_eV": -1.72, "lengths_Å": {"N115–H116": 1.04, "N115–In1": 2.25, "H116–N13": 1.93}, "stiff_vibrations_per_cm": [1626, 1670, 2977, 3373, 3433, 3551], "bonded_neighbours_Å": {"In1": "N5 2.07, N22 2.16, N21 2.17, N115 2.25", "N13": "In9 2.05, In17 2.13, In18 2.13", "N115": "H117 1.01, H118 1.02, H116 1.04, In1 2.25", "H116": "N115 1.04"}, "bader_charges_e": {"In1": 1.56, "N13": -1.47, "N115": -1.2, "H116": 0.47, "sum over the atoms from the gas": 0.1}, "gap_eV": {"r²SCAN+rVV10": 1.2, "HSE06-D3(BJ)": 1.84}, "dipole_e_Å": 0.58, "other_bonds_since_the_reactants": "In1–N115 formed"}, {"state": "the path's start", "is": "a minimum", "energy_eV": -1.14, "lengths_Å": {"H116–Cl114": 4.93, "N115–H116": 1.02, "N115–In2": 5.64, "In2–Cl114": 2.47}, "other_bonds_since_the_reactants": "In10–N115 formed"}, {"state": "the saddle", "is": "a saddle", "energy_eV": -0.41, "lengths_Å": {"H116–Cl114": 3.73, "N115–H116": 1.01, "N115–In2": 3.64, "In2–Cl114": 2.51}, "angles_deg": {"N115–H116–Cl114": 93, "In2–Cl114–H116": 70}, "imaginary_wavenumber_per_cm": 84, "stiff_vibrations_per_cm": [1660, 1681, 3367, 3382, 3530, 3577], "bonded_neighbours_Å": {"In2": "N22 2.13, N23 2.14, N6 2.14, Cl114 2.51", "Cl114": "In2 2.51, In1 2.80", "N115": "H117 1.01, H116 1.01, H118 1.02", "H116": "N115 1.01"}, "bader_charges_e": {"In2": 1.6, "Cl114": -0.64, "N115": -1.11, "H116": 0.35}, "gap_eV": {"r²SCAN+rVV10": 1.16, "HSE06-D3(BJ)": 1.8}, "dipole_e_Å": 0.59, "other_bonds_since_the_reactants": "In1–Cl114 formed"}, {"state": "intermediate 1", "is": "a minimum", "energy_eV": -1.49, "lengths_Å": {"H116–Cl114": 3.69, "N115–H116": 1.05, "N115–In2": 2.23, "In2–Cl114": 4.11}, "other_bonds_since_the_reactants": "In1–Cl114 formed"}, {"state": "the path's end", "is": "no minimum, but the point to which the atoms were dragged", "energy_eV": 1.14, "lengths_Å": {"H116–Cl114": 1.29, "N115–H116": 2.55, "N115–In2": 2.09, "In2–Cl114": 5.5}}, {"state": "the surface after the step", "is": "a minimum", "lengths_Å": {"N115–In2": 2.24}, "stiff_vibrations_per_cm": [1546, 3434, 3437, 3536], "bonded_neighbours_Å": {"In2": "N22 2.13, N23 2.16, N6 2.17, N115 2.24", "N115": "H117 1.02, H118 1.02, In2 2.24, In1 2.32"}, "bader_charges_e": {"In2": 1.59, "N115": -1.24}, "gap_eV": {"r²SCAN+rVV10": 1.12, "HSE06-D3(BJ)": 1.75}, "band_edges_from_the_vacuum_eV": {"r²SCAN+rVV10": {"highest_filled": -4.95, "lowest_empty": -3.83}, "HSE06-D3(BJ)": {"highest_filled": -5.3, "lowest_empty": -3.55}}, "dipole_e_Å": 0.87, "other_bonds_since_the_reactants": "In1–N115 formed"}, {"state": "the leaving gas", "is": "a molecule of HCl", "lengths_Å": {"H116–Cl114": 1.28}, "stiff_vibrations_per_cm": [2972], "bonded_neighbours_Å": {"Cl114": "H116 1.28", "H116": "Cl114 1.28"}, "bader_charges_e": {"Cl114": -0.29, "H116": 0.29}, "homo_lumo_gap_eV": {"r²SCAN+rVV10": 7.77, "HSE06-D3(BJ)": 8.29}}]}, "structures": {"about": "Positions in Å of the reacting groups and the atoms that hold them, with the vacuum along +z. The slab is periodic in its plane, so two bonded atoms may be printed a cell apart. The minima and saddles are r²SCAN+rVV10's.", "the path's start": "In1 1.86 2.97 14.69; In2 5.23 2.79 14.75; N6 5.31 4.95 14.72; In10 5.30 -2.72 14.63; N22 3.52 2.12 13.68; N23 7.04 2.14 13.84; Cl114 3.96 2.55 16.86; N115 5.24 8.02 16.87; H116 4.44 7.45 17.13; H117 5.17 8.90 17.38; H118 6.07 7.54 17.20", "the saddle": "In1 1.88 2.95 14.74; In2 5.21 2.81 14.77; N6 5.30 4.95 14.71; In10 5.30 -2.68 14.51; N22 3.53 2.12 13.66; N23 7.03 2.15 13.85; Cl114 3.74 2.48 16.78; N115 6.90 4.71 17.37; H116 7.04 3.83 17.86; H117 6.80 5.41 18.09; H118 7.76 4.92 16.85", "the surface after the step": "In1 1.93 2.91 14.81; In2 5.14 2.77 14.79; N6 5.29 4.93 14.76; In10 5.29 -2.64 14.51; N22 3.52 2.11 13.58; N23 7.00 2.16 13.88; N115 3.58 2.46 16.37; H117 3.59 3.05 17.20; H118 3.58 1.50 16.69"}, "notes_on_the_results": {"doubts": ["The path's start lies 0.58 eV above the adsorbed complex. No path up to it was converged, so a higher saddle may lie there. Or a much easier way may start from that complex.", "At the saddle none of the step's own bonds is clearly forming or breaking: each is either well beyond a bond's length or little changed by the unstable mode, in which H116 moves most. So it's either a very loose saddle or that of another motion on the way, such as a group's turning. Values that rest on it are this path's, and a better path may lie lower.", "In the adsorbed complex, from which the barrier counts, the gas is bonded to In1 and not to the reacting site. It binds there by 1.72 eV in r²SCAN+rVV10, so much of that value may be its release, and not the reaction's own barrier."]}, "run_times": ["relaxations with the learned potential PET-MAD and D3(BJ) (114 atoms): 28 s on 8 vCPUs (AMD EPYC).", "search for the step's paths with the learned potential PET-MAD and D3(BJ) (118 atoms): 2,114 s on 16 vCPUs (Intel Xeon).", "r²SCAN+rVV10 relaxation in our DFT code, with the learned potential PET-MAD choosing the steps, 4 runs (114 to 118 atoms): 89 to 231 s each on 16 vCPUs (AMD EPYC, Intel Xeon).", "r²SCAN+rVV10 single point in our DFT code, with a search for lower electronic states, 8 runs (114 to 118 atoms): 155 to 468 s each on 16 vCPUs (AMD EPYC, AMD EPYC 9755, Intel Xeon).", "r²SCAN+rVV10 relaxation of a molecule in our DFT code, with the learned potential PET-MAD choosing the steps, 2 runs (2 to 4 atoms): 12 to 22 s each on 8 vCPUs (AMD EPYC, Intel Xeon).", "r²SCAN+rVV10 single point of a molecule in our DFT code, with a search for lower electronic states, 2 runs (2 to 4 atoms): 13 to 26 s each on 8 vCPUs (AMD EPYC, Intel Xeon).", "r²SCAN+rVV10 search for saddles and their ends in our DFT code, with the learned potential PET-MAD choosing the steps (118 atoms): 5,685 s on 16 vCPUs (Intel Xeon).", "rev-vdW-DF2 single point of a molecule in our DFT code, with a search for lower electronic states, 2 runs (2 to 4 atoms): 10 to 31 s each on 8 vCPUs (AMD EPYC, Intel Xeon).", "RPBE single point of a molecule in our DFT code, with a search for lower electronic states, 2 runs (2 to 4 atoms): 6 to 19 s each on 8 vCPUs (AMD EPYC, Intel Xeon).", "HSE06-D3(BJ) single point of a molecule in our DFT code, with a search for lower electronic states, 2 runs (2 to 4 atoms): 11 to 31 s each on 8 vCPUs (AMD EPYC, Intel Xeon).", "rev-vdW-DF2 single point in our DFT code, with a search for lower electronic states (114 atoms): 194 s on 16 vCPUs (Intel Xeon).", "RPBE single point in our DFT code, with a search for lower electronic states (114 atoms): 194 s on 16 vCPUs (Intel Xeon 6975P-C).", "HSE06-D3(BJ) single point in our DFT code, with a search for lower electronic states (114 atoms): 30 s on one H100.", "rev-vdW-DF2 single points on 3 structures in our DFT code, with a search for lower electronic states (118 atoms): 784 s on 16 vCPUs (AMD EPYC 9755).", "RPBE single points on 3 structures in our DFT code, with a search for lower electronic states (118 atoms): 502 s on 16 vCPUs (Intel Xeon).", "HSE06-D3(BJ) single points on 3 structures in our DFT code, with a search for lower electronic states (118 atoms): 86 s on one H100.", "r²SCAN+rVV10 force constants by finite differences in our DFT code, 4 runs (114 to 118 atoms): 1,230 to 2,363 s each on 16 vCPUs (AMD EPYC 9755, Intel Xeon).", "r²SCAN+rVV10 force constants by finite differences in our DFT code, 2 runs (2 to 4 atoms): 40 to 58 s each on 8 vCPUs (AMD EPYC, Intel Xeon)."]}